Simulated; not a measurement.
{"formula": "BaRuSi", "space_group": "P4/nmm", "property": "optical response and colour of a metal", "method": {"name": "r²SCAN", "program": "dft", "known_error": "In our tests on 21 metals, its reflectance near 633 nm missed the measured one by 4 percentage points in the median, but by 19 to 28 in copper, TiN and AuAl₂, and in an earlier test by 38 in VN."}, "notes": ["The spectrum is that of independent particles, without local fields or spin–orbit coupling. The free electrons' damping isn't calculated, but taken as 0.1 eV. The transitions between bands are smeared by 0.1 eV, and their lifetimes, which would smooth peaks and dips, are left out.", "A reflectance is a flat surface's at normal incidence, and the colour is that of its mirror reflection in daylight. They and ε are means over polarisations. The film is free-standing and has that mean ε, and the sunlight is AM1.5G. The sphere is far smaller than the wavelength, and a value for a range is a mean over photon energy.", "Local fields would change ε most for light polarised perpendicular to its layers.", "The lowest plasmon is taken as the first energy at which ε₁ rises through zero with an ε₂ under 2, or under 5 if that zero is sharp. The strongest peak of energy loss can lie far higher. Over 8 eV ε₁ often grazes zero, so the plasmon can be many eV wide, and another zero could have counted. Its energy hasn't been tested against measurement."], "caution": "The crystal's structure or ground state is in some doubt; see the notes after the results.", "values": {"unscreened_plasma_energy_of_free_electrons_eV": 1.85, "least_unscreened_plasma_energy_over_polarisations_eV": 1.52, "polarisation_of_plasmon_and_onset": "across c", "lowest_plasmon_eV": 10.36, "interband_onset_eV": null, "reflectance_percent": {"450 nm": 38, "550 nm": 32, "633 nm": 31, "650 nm": 31}, "permittivity_at_633_nm": {"ε1": 4.6, "ε2": 7.5}, "interband_ε2": {"0.5 eV": 28, "0.75 eV": 22, "1 eV": 25, "1.25 eV": 8.6, "1.5 eV": 5.7, "2 eV": 7.5, "3 eV": 4.9, "5 eV": 5.4}, "colour_CIELAB": {"L*": 64, "a*": -1, "b*": -5, "C*": 5}, "sunlight_absorbed_by_an_opaque_piece_percent": 60, "daylight_through_a_10_nm_film_percent": 47, "width_of_hyperbolic_range_eV": 0.0, "absorption_of_a_small_sphere_in_water_um2_per_um3": {"400 to 700 nm": 20, "700 to 1350 nm": 13}, "mean_interband_ε2_from_800_to_2500_nm": 17}, "structure": {"origin_choice": 2, "cell": {"a": 4.293, "c": 9.711}, "sites": [["Ba", "2c", 0.25, 0.25, 0.273], ["Ru", "2a", 0.75, 0.25, 0], ["Si", "2c", 0.25, 0.25, 0.8968]], "relaxed_in": "r²SCAN", "starting_structure": "a calculated one, made by putting other elements into a structure from the Materials Project or the Crystallography Open Database and relaxing it with the learned potential PET-OMat"}, "ground_state": {"method": "r²SCAN", "program": "dft", "energy_above_hull_meV_per_atom": 0, "magnetic_order": "none"}, "notes_on_the_results": {"notes": ["The free electrons' plasma energy is 1.85 eV (2.0 across c and 1.5 along c). The plasmon is given for light polarised across c, where the crystal conducts best. That polarisation's ε₁ first rises through zero at 0.57 eV, but with an ε₂ of 23 that is too damped to count as a plasmon. The lowest zero that is sharp, or has little loss, is the plasmon at 10.36 eV. By axis, the lowest plasmons are: none under 8 eV (a zero at 0.57 eV is too damped) across c and 1.43 eV (a zero at 0.14 eV is too damped) along c.", "Up to 8 eV, the mean ε₂ of the transitions between bands has local peaks of 11 at 2.6 eV and 7.9 at 3.8 eV. For light polarised across c, the ε₂ of the transitions between bands is already over 1 at 0.3 eV, the lowest energy that is looked at, so no onset is given. A clear window, in which it stays under 1 just above the plasmon, is looked for only where the plasmon lies under 5 eV.", "At 633 nm, by axis, ε is 4.0 + 9.2i across c and 5.8 + 4.0i along c. Depending on the polarisation, it reflects 35% across c and 23% along c, a contrast of 12 points.", "Between 0.5 and 5 eV, a small sphere of it in water absorbs with its most prominent peak at 2.88 eV, where its cross-section for each volume is 36 μm² per μm³ and ε is −0.11 + 6.5i for the polarisation that absorbs most. By 5 eV that cross-section has risen further, to 59. The sphere's plasmon needs ε₁ near −3.5 and a small ε₂.", "From 5.66 eV to 6.60 eV, ε₁ is negative for one polarisation and positive for another, and that is the widest of several such stretches. But to count as hyperbolic it has to be larger in size than ε₂ in both, and no such range is 0.05 eV wide. Within that stretch it comes nearest at 6.11 eV, where ε is 0.92 + 3.6i across c and −1.2 + 4.7i along c.", "The remaining notes are on the crystal's structure and ground state.", "The crystal's relaxation moved far from the starting structure."]}, "run_times": {"this_property": ["r²SCAN single point with independent-particle optics (6 atoms, 300 k-points, 69 empty bands, k·p interpolation between the k-points): 7.1 min on 4 vCPUs (AMD EPYC)."]}}